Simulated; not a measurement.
{"formula": "BP", "crystal": "BP", "space_group": "F-43m", "property": "how much a point defect lowers the lattice thermal conductivity", "of": {"defect": "a vacancy on P's site", "site": "4c (0.25, 0.25, 0.25)", "charge": 3, "unpaired_electrons": 0, "masses_amu": {"P": 31.0}, "1e20_per_cm3_as_percent_of_the_atoms": 0.12}, "method": {"programs": "VASP 6.6.1, with our own scripts for the relaxations and force constants", "steps": ["The defect was relaxed in r²SCAN from only 3 starting structures, which ended within 0.01 eV of each other, and the lowest was kept, so a lower structure may have been missed. Its charge and spin were chosen to give a closed shell, and we haven't checked that this charge is the stable one at any Fermi level.", "The aim was to relax it in r²SCAN in supercells of 64 and 216 sites, and in HSE06 and PBEsol in 64, in a uniform background charge, and to take its force constants from moving the nearby atoms by ±0.02 Å, for its scattering of phonons. The runs have a cutoff of 420 eV and one k-point, away from Γ, but for r²SCAN's relaxation in the small supercell, which has 4 symmetric ones."], "sites_in_the_supercells": {"small": 64, "large": 216}}, "no_result": "Relaxed in r²SCAN, in the large supercell, its highest filled level lies only 0.07 eV below the lowest empty one of that spin. Its vibrations would then mix those levels, which force constants don't describe.", "structure": {"host": {"cell_in_Å": {"r²SCAN": {"a": 4.532}, "HSE06": {"a": 4.516}, "PBEsol": {"a": 4.521}}, "sites_in_r²SCAN": [["B", "4a", 0.0, 0.0, 0.0], ["P", "4c", 0.25, 0.25, 0.25]], "starting_structure": "a measured one from the Crystallography Open Database"}}, "notes": ["VASP prints its BRMIX warning once in a charged cell's first, rough run, since that starts from neutral atoms' density. That one is harmless."], "run_times": ["r²SCAN relaxation in VASP, 3 runs (63 atoms): 431 to 539 s each on 32 vCPUs (AMD EPYC).", "r²SCAN relaxation in VASP, 4 runs (63 to 215 atoms): 34 to 1,663 s each on 16 vCPUs (AMD EPYC, Intel Xeon).", "r²SCAN force constants in VASP (63 atoms): 173 s on 16 vCPUs (Intel Xeon).", "the change in the force constants, and the supercell's stability, 3 runs: 1 to 2 s each on 4 vCPUs (AMD EPYC).", "HSE06 relaxation in VASP (63 atoms): 241 s on 16 vCPUs (AMD EPYC).", "HSE06 force constants in VASP (63 atoms): 357 s on 16 vCPUs (Intel Xeon).", "PBEsol relaxation in VASP (63 atoms): 25 s on 16 vCPUs (Intel Xeon).", "PBEsol force constants in VASP (63 atoms): 96 s on 16 vCPUs (AMD EPYC)."]}